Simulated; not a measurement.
{"formula": "Tl6SeI4", "space_group": "P4/mnc", "property": "relaxed structure and formation energy", "method": {"name": "r²SCAN+rVV10", "program": "our DFT code", "known_error": "On compounds with a large volume per atom in our tests, it missed measured formation enthalpies by 0.06 eV per atom and volumes by 1.7% on average. Its competing phases and elements may have used any of our builds. Put on one zero, their energies agreed within 0.13 meV per atom in nine of ten, but about one magnetic run in fifty ended in another state."}, "notes": ["A learned potential took the relaxation's first steps, and DFT finished it. No distortion of lower symmetry was looked for, except any that an order of spins or orbitals brings, so the crystal may be unstable against one.", "The values with spin–orbit coupling rest on a further run, with no atom moved. All the others leave it out. In our tests on six compounds, our DFT code and VASP differed by 0.01 eV per atom on average in the coupling's effect on the formation energy.", "The hull is built from a list of measured and predicted phases of these elements, in the same method. Most of those were relaxed by a learned potential and then loosely by DFT, which in a few left the potential's cell as it was.", "Without spin–orbit coupling, which lowers free atoms of Tl, Pb, Bi and Po, the cohesive energy is too high.", "A label such as Tl1 counts that element's sites, in the structure's order.", "The formation energy is relative to hcp Tl, trigonal Se and solid I₂.", "Our list of phases has no other structure of this formula, so none was compared.", "Without spin–orbit coupling, the gap in r²SCAN+rVV10 of a halide of Tl or Pb is typically about 10% too narrow.", "With spin–orbit coupling a gap in r²SCAN+rVV10 is usually too narrow, so it needn't be nearer the real one than the gap without."], "caution": "Some of these results are doubtful; see the notes after them.", "values": {"formation_energy_eV_per_atom": -0.656, "energy_above_hull_meV_per_atom": 0, "cohesive_energy_eV_per_atom": 2.71, "band_gap_eV": 1.67, "gap_is_direct": true, "least_direct_gap_eV": 1.67, "density_g_per_cm3": 7.46, "volume_Å3_per_atom": 36.71, "magnetic_order": "none", "formation_energy_with_spin_orbit_eV_per_atom": -0.576, "band_gap_with_spin_orbit_eV": 1.43, "least_direct_gap_with_spin_orbit_eV": 1.43, "dimensions_of_bonding": 3, "is_polar": false, "nearest_neighbours_Å": {"Tl–Se": 2.97, "Tl–I": 3.46}, "neighbours": {"Tl1": "1 Se at 2.97 Å, 4 I at 3.46 Å and 1 Tl at 3.75 Å", "Tl2": "1 Se at 3.07 Å, 6 I (2 at 3.48, 2 at 3.49 and 2 at 4.00 Å) and 1 Tl at 3.89 Å", "Se": "6 Tl (2 at 2.97 and 4 at 3.07 Å)", "I": "8 Tl (6 at 3.46 to 3.49 and 2 at 4.00 Å)"}, "lowest_mixture_of_other_formulas": [{"formula": "TlI", "space_group": "Cmcm", "share_of_atoms": 0.636, "formation_energy_eV_per_atom": -0.724, "structure_is_from": "the Materials Project"}, {"formula": "Tl5Se2I", "space_group": "I4/mcm", "share_of_atoms": 0.364, "formation_energy_eV_per_atom": -0.513, "structure_is_from": "the Materials Project"}], "energy_above_that_mixture_meV_per_atom": -8}, "measured": ["Measured at an unlisted temperature: a = 9.178 Å and c = 9.675 Å (Johnsen et al., Journal of the American Chemical Society, 2011; COD 4106340). The relaxed volume is 0.9% smaller. In the measured cell, the relaxed fractional coordinates put every atom within 0.02 Å of its measured place.", "The measured optical gap is 1.86 eV, at an unstated temperature, taken here to be of the form with space group P4/mnc (quoted by Biswas et al., Bulletin of the American Physical Society, 2013).", "The measured melting point is 705 K, by differential thermal analysis (Babanly et al., Journal of Thermal Analysis and Calorimetry, 2018).", "Measured: band gap 1.86 eV (tetragonal, direct).", "Measured: band gap 1.86 eV.", "Measured: density 7.4 g/cm³ (tetragonal).", "Measured: formation enthalpy -609.7 kJ/mol (298 K, EMF).", "Measured: volume 37.04 Å³/atom (diffraction)."], "structure": {"cell": {"a": 9.126, "c": 9.696}, "sites": [["Tl", "4e", 0, 0, 0.3064], ["Tl", "8h", 0.1106, 0.3181, 0], ["Se", "2a", 0, 0, 0], ["I", "8g", 0.1632, 0.6632, 0.25]], "relaxed_in": "r²SCAN+rVV10", "before_relaxation": {"source": "a measured one from the Crystallography Open Database", "space_group": "P4/mnc", "cell": {"a": 9.178, "c": 9.675}, "sites": [["Tl", "4e", 0, 0, 0.3054], ["Tl", "8h", 0.1095, 0.317, 0], ["Se", "2a", 0, 0, 0], ["I", "8g", 0.163, 0.663, 0.25]]}}, "notes_on_the_results": {"notes": ["Through its 1 Se and 4 I, Tl1 shares faces with 4 Tl, edges with 4 Tl, and corners with 13 Tl (Tl–Se/I–Tl 123 to 180°). Through its 1 Se and 6 I, Tl2 shares faces with 7 Tl, edges with 6 Tl, and corners with 13 Tl.", "No moments survive from a start with parallel spins.", "The band gap is direct, at Γ.", "Its band edges weren't searched for again with spin–orbit coupling, so its gap with that may be too wide."]}, "run_times": {"relaxation_and_ground_state": ["Our DFT code, r²SCAN+rVV10 single point (22 atoms, 3×3×3 k-mesh, spin-polarised): 12 s on 16 vCPUs (AMD EPYC).", "Our DFT code, r²SCAN+rVV10 single point (22 atoms, 8 k-points): 11 s on 4 vCPUs (AMD EPYC).", "Our DFT code, r²SCAN+rVV10 relaxation, 2 runs (22 atoms): 13 s (54 k-points, 3 steps) and 14 s (3×3×3 k-mesh, 6 steps) on 16 vCPUs (AMD EPYC).", "Our DFT code, r²SCAN+rVV10 single point with band energies, 2 runs (22 atoms, 3×3×3 k-mesh): 8 s (bands at 5 k-points) and 20 s (bands at 52 k-points) on 16 vCPUs (AMD EPYC).", "Our DFT code, r²SCAN+rVV10+SOC single point with band energies (22 atoms, 8 k-points, bands at 9 k-points): 37 s on 16 vCPUs (AMD EPYC).", "Together these used 28 vCPU-minutes."]}}